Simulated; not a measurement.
{"formula": "CsLi2(OH)3", "space_group": "P2_1/m", "property": "refractive index and optical absorption", "method": {"name": "r²SCAN by independent particles, moved to HSE06's gap, without excitons, local fields, phonons or spin–orbit coupling", "program": "dft", "known_error": "In our tests on 54 crystals with direct gaps over 1.2 eV, it missed the refractive index measured below the gap by 3% on average, while Abbe numbers were about a quarter too high, and absorption near the edge was often only half the measured."}, "notes": ["The onsets share the error of HSE06's gap. In our tests on 19 crystals other than halides to which it gave over 6 eV, HSE06 missed the measured gap, mostly an edge of absorption, by 0.65 eV on average, and was usually too narrow.", "The remaining notes are on the crystal's structure and ground state.", "The gap in r²SCAN is typically 20 to 30% too narrow, by our tests."], "caution": "The crystal's structure or ground state is in some doubt; see the notes after the results.", "values": {"refractive_index_at_long_wavelengths": 1.59, "electronic_permittivity": 2.51, "refractive_index_at_589_nm": 1.6, "refractive_index_at_589_nm_by_polarisation": {"along b": 1.59, "perpendicular to the ab plane": 1.6, "along a": 1.61}, "birefringence_at_long_wavelengths": 0.02, "birefringence_at_589_nm": 0.02, "abbe_number": 57, "onset_of_direct_absorption_at_1_per_μm_eV": 6.22, "onset_above_band_gap_eV": 0.07, "onset_of_direct_absorption_at_10_per_μm_eV": 7.1, "direct_absorption_at_589_nm_per_μm": 0, "efficiency_of_an_ideal_solar_cell_0.5_μm_thick_by_direct_absorption_percent": 0.0}, "structure": {"cell": {"a": 6.321, "b": 5.291, "c": 6.354, "beta": 106.16}, "sites": [["Cs", "2e", 0.1563, 0.25, 0.2747], ["Li", "4f", 0.3497, 0.0035, 0.8156], ["O", "2e", 0.1182, 0.25, 0.7881], ["O", "2e", 0.5977, 0.25, 0.9295], ["O", "2e", 0.6838, 0.25, 0.4093], ["H", "2e", -0.0066, 0.25, 0.6592], ["H", "2e", 0.6219, 0.25, 0.5312], ["H", "2e", 0.7307, 0.25, 0.8842]], "relaxed_in": "r²SCAN", "starting_structure": "a calculated one from the Materials Project"}, "ground_state": {"method": "r²SCAN", "program": "dft", "energy_above_hull_meV_per_atom": 0, "magnetic_order": "none"}, "notes_on_the_results": {"notes": ["Every transition is moved up by 1.03 eV, which makes the least direct gap 6.15 eV, as in HSE06. That is also its band gap.", "The transition across r²SCAN's least direct gap, at Γ, is allowed: its Kane energy 2|p|²/m is 1.22 eV, as a mean over polarisations. Another strong transition lies only 0.09 eV higher, and isn't counted.", "Some polarisation reaches 1 per μm at 6.16 eV, and at 6.48 eV all of them do, a spread of 0.32 eV. The first polarisation lies perpendicular to the bc plane and the last along c, 88° apart.", "Up to 13 eV, the mean ε₂, smoothed, has peaks of 2.3 at 9.3 eV and 1.9 at 12.7 eV.", "The remaining notes are on the crystal's structure and ground state.", "Learned potentials relaxed some other structures of this formula and put them higher, and DFT didn't calculate them, so one may still be lower."]}, "run_times": {"this_property": ["HSE06 single point with band energies (18 atoms, 24 k-points, bands at 5 k-points): 15 s on 16 vCPUs (Intel Xeon).", "r²SCAN single point with independent-particle optics, 2 runs (18 atoms, 90 k-points): 16 s (1 k-point for the optics, 32 empty bands) and 3.5 min (48 empty bands) on 4 vCPUs (AMD EPYC).", "Together these used 19 vCPU-minutes."]}}